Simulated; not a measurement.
{"formula": "Ca4SnBi2", "space_group": "C2/m", "property": "relaxed structure and formation energy", "method": {"name": "r²SCAN+rVV10", "program": "our DFT code"}, "notes": ["A learned potential took the relaxation's first steps, and DFT finished it. No distortion of lower symmetry was looked for, except any that an order of spins or orbitals brings, so the crystal may be unstable against one.", "The values with spin–orbit coupling rest on a further run, with no atom moved. All the others leave it out. In our tests on six compounds, our DFT code and VASP differed by 0.01 eV per atom on average in the coupling's effect on the formation energy.", "The hull is built from a list of measured and predicted phases of these elements, in the same method. Most of those were relaxed by a learned potential and then loosely by DFT, which in a few left the potential's cell as it was.", "Without spin–orbit coupling, which lowers free atoms of Tl, Pb, Bi and Po, the cohesive energy is too high.", "A label such as Ca1 counts that element's sites, in the structure's order.", "The formation energy is relative to fcc Ca, grey Sn and rhombohedral Bi.", "Our list of phases has no other structure of this formula, so none was compared.", "Its two gaps alone don't show whether spin–orbit coupling has inverted the bands."], "caution": "Some of these results are doubtful; see the notes after them.", "structure": {"cell": {"a": 12.202, "b": 4.898, "c": 9.015, "beta": 121.57}, "sites": [["Ca", "4i", 0.0823, 0, 0.3862], ["Ca", "4i", 0.3266, 0, 0.9413], ["Sn", "2a", 0, 0, 0], ["Bi", "4i", 0.3308, 0, 0.3206]], "relaxed_in": "r²SCAN+rVV10", "before_relaxation": {"source": "a calculated one from the Alexandria database", "space_group": "C2/m", "cell": {"a": 12.257, "b": 4.961, "c": 9.123, "beta": 121.71}, "sites": [["Ca", "4i", 0.0815, 0, 0.3843], ["Ca", "4i", 0.3267, 0, 0.9407], ["Sn", "2a", 0, 0, 0], ["Bi", "4i", 0.3339, 0, 0.3236]]}}, "values": {"formation_energy_eV_per_atom": -0.858, "energy_above_hull_meV_per_atom": 117, "cohesive_energy_eV_per_atom": 3.35, "band_gap_eV": 0.0, "states_at_fermi_level_per_eV_per_atom": null, "unenhanced_sommerfeld_coefficient_mJ_per_K2_per_mol_of_atoms": null, "density_g_per_cm3": 5.04, "volume_Å3_per_atom": 32.79, "magnetic_order": "none", "formation_energy_with_spin_orbit_eV_per_atom": -0.84, "band_gap_with_spin_orbit_eV": 0.06, "dimensions_of_bonding": 3, "is_polar": false, "nearest_neighbours_Å": {"Ca–Sn": 3.08, "Ca–Bi": 3.24}, "neighbours": {"Ca1": "1 Sn at 3.08 Å, 5 Bi (2 at 3.34, 1 at 3.38 and 2 at 3.72 Å) and 1 Ca at 3.54 Å", "Ca2": "2 Sn at 3.10 Å, 3 Bi (2 at 3.24 and 1 at 3.39 Å) and 3 Ca (2 at 3.56 and 1 at 3.79 Å)", "Sn": "6 Ca (2 at 3.08 and 4 at 3.10 Å) and 2 Bi at 3.53 Å", "Bi": "8 Ca at 3.24 to 3.72 Å, 1 Sn at 3.53 Å and 1 Bi at 3.68 Å"}, "lowest_mixture_of_other_formulas": [{"formula": "Ca3Bi2", "space_group": "Pnma", "share_of_atoms": 0.714, "formation_energy_eV_per_atom": -1.056, "structure_is_from": "our own calculations"}, {"formula": "CaSn", "space_group": "Cmcm", "share_of_atoms": 0.286, "formation_energy_eV_per_atom": -0.772, "structure_is_from": "the Materials Project"}], "energy_above_that_mixture_meV_per_atom": 117}, "notes_on_the_results": {"notes": ["No moments survive from a start with parallel spins.", "Any gap is under 0.05 eV, as the valence and conduction bands touch or nearly do. They are at most 0.04 eV apart.", "Its bands, in r²SCAN+rVV10, touch or overlap only slightly, and that functional can close a real gap.", "No value is given for the states at the Fermi level or the Sommerfeld coefficient, since the k-mesh may be too coarse for them."], "on_the_method": {"known_error": "On compounds with a large volume per atom in our tests, it missed measured formation enthalpies by 0.06 eV per atom and volumes by 1.7% on average. Its competing phases and elements may have used any of our builds. Put on one zero, their energies agreed within 0.13 meV per atom in nine of ten, but about one magnetic run in fifty ended in another state."}}, "run_times": {"relaxation_and_ground_state": ["The learned potential PET-MAD, first guess at the structure, which DFT may not use (7 atoms): 8 s on 4 vCPUs (AMD EPYC).", "Our DFT code, r²SCAN+rVV10 single point, 4 runs (7 atoms): from 8 s (60 k-points, light settings) to 28 s (48 k-points, spin-polarised) on 4 vCPUs (Intel Xeon), summing to 68 s.", "Our DFT code, r²SCAN+rVV10 single point (7 atoms, 400 k-points): 9 s on 16 vCPUs (Intel Xeon).", "Our DFT code, r²SCAN+rVV10 relaxation (7 atoms, 192 k-points, 6 steps): 27 s on 16 vCPUs (Intel Xeon).", "Our DFT code, r²SCAN+rVV10 single point with band energies (7 atoms, 200 k-points, bands at 292 k-points): 16 s on 16 vCPUs (Intel Xeon).", "Our DFT code, r²SCAN+rVV10 single point with band energies, 2 runs (7 atoms, 200 k-points): 20 s (bands at 11 k-points) and 23 s (bands at 17 k-points) on 4 vCPUs (Intel Xeon).", "Our DFT code, r²SCAN+rVV10 single point with density of states (7 atoms, 100 k-points, 800-point k-mesh for the density of states): 10 s on 16 vCPUs (Intel Xeon).", "Our DFT code, r²SCAN+rVV10+SOC single point with density of states (7 atoms, 100 k-points, 800-point k-mesh for the density of states): 43 s on 16 vCPUs (Intel Xeon).", "Our DFT code, r²SCAN+rVV10+SOC single point with band energies, 2 runs (7 atoms, 100 k-points): 20 s (bands at 12 k-points) and 40 s (with a search for the band edges over many further k-points) on 16 vCPUs (Intel Xeon).", "Together these used 52 vCPU-minutes."]}}